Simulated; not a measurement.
{"step": "SiHCl3* → SiCl3* + H*", "face": "Ru(0001)", "about": "Part of a network of reactions for the thermal atomic layer deposition of Ru on itself. The slab was cut from the crystal at rev-vdW-DF2's lattice (a = 2.711, c = 4.276 Å), and is 6.4 Å thick, with its lowest 50% of atoms held. In rev-vdW-DF2's tests of this slab with Cl, CO and an adatom, a finer k-mesh than the energies' moved an energy of adsorption by up to 0.01 eV (0.5%), a wider cell (where the site was the same) by 0.01 eV (0.6%), and more held layers by 0.07 eV (3.3%), where the percentages are of those energies' mean size.", "method": "Plane-wave PAW DFT in our DFT code. rev-vdW-DF2 made the structures and vibrations, from starts that learned potentials proposed, and r²SCAN+rVV10, optB88-vdW and RPBE are single points on those structures. optB88-vdW is close kin to rev-vdW-DF2, so their agreement shows little, and RPBE has no dispersion, so it binds large fragments too weakly. A star marks what is adsorbed. Each fragment is alone in its cell on a clean face, where a film that grows is crowded and rough. Energies are electronic, with no zero-point energy unless they say so. The slab is Ru64, with its lowest 32 atoms held, in a cell of 1.02 nm² by 25 Å, with a dipole correction. Its k-mesh is 2×2 shifted for structures and 3×3 shifted for energies, which are extrapolated from a Gaussian smearing of 0.2 eV. Each energy had a search for lower electronic states. rev-vdW-DF2's also tested for a magnet, and the other methods have spin only where it found one. Wavenumbers are with the slab held still, so by the reduced mass the stretch of a bond to one of its atoms is too low, by up to about half where that atom is much the lighter. Reactants and products are each at their lowest found, and apart, from runs that aren't among those timed here. For a metal complex that any cycle doses, a whole silane, H2, O2, O3 and N2O, that is only among the forms in which it lands from the gas. Free molecules and solids were relaxed in rev-vdW-DF2 too, in cells and meshes of their own, and each method has one cutoff for them and the slab. Atoms count as bonded within 1.22 times the sum of their covalent radii plus 0.1 Å, and hollows of different stacking aren't told apart.", "search": "The learned potential PET-MAD began 18 scans and 40 guesses with the bonds half made, and refined the lowest, which it also tried at 24 other places. Another learned potential climbed from 32 copies of the lowest tops. DFT tried 2 of the lowest paths, and a lower one may exist. Moves between sites and conformers are taken to be faster than the step. One calculator jumped between all these structures, which is the likely cause of any warning on its trajectory's energy.", "known_errors": ["Against 15 barriers of small molecules on Ru, Rh, Ir and NiAl, derived from measurements (three are those of functionals that match molecular beams, one of them RPBE), the mean absolute error was 0.41 eV (46% of the mean size) in rev-vdW-DF2, 0.50 (55%) in r²SCAN+rVV10, 0.35 (39%) in optB88-vdW and 0.16 (18%) in RPBE. On average rev-vdW-DF2 put the 7 from the gas 0.56 eV (77%) too low, the 5 splittings on the surface 0.29 eV (31%) too low and the 3 recombinations 0.28 eV (22%) too high. In rev-vdW-DF2, 29 differences between them of over 0.2 eV (0.87 on average) were 58% off, and 86% had the right sign. So rev-vdW-DF2 missed our pass mark (0.2 eV and 25%, with differences under 50% off and 85% right in sign). RPBE met it. Trends between faces are barely tested. No measured case had a halogen, a precursor or a large ligand, or was on Mo or a silicide.", "A random 162 steps were searched again on PET-MAD alone, about three times as hard and from another seed. In rev-vdW-DF2 its top was over 0.1 eV lower (about 14% of a typical barrier) in 24, and that much higher in 11. Only 10 of the lower ones were converged saddles that lead to the products, and those were at most 0.5 eV lower.", "As a test of the program alone, VASP made r²SCAN+rVV10 single points on the same structures for 1099 steps of smaller fragments without spin. Its barriers differed from our DFT code's by a mean 0.004 eV (0.6% of their mean size), and by at most 0.03."], "outcome": "The top is a saddle that was converged on DFT's forces, with a negative curvature along its mode. DFT relaxations from its two sides gave the structures before and after it. Those could stop at 0.05 eV/Å, so either may be a shelf and no true minimum. The saddle's mode hardly changes the reacting Si–H distance, so it's mainly another motion, such as a turn, a slide or an approach to the slab.", "top_above_the_reactants_eV": {"rev-vdW-DF2": 0.12, "r²SCAN+rVV10": 0.2, "optB88-vdW": 0.1, "RPBE": -0.25, "range": "0.45 eV, 269% of their mean size (0.10 eV without RPBE)"}, "top_above_the_free_molecule_eV": {"rev-vdW-DF2": -0.45, "r²SCAN+rVV10": -0.62, "optB88-vdW": -0.5, "RPBE": 0.51, "range": "1.13 eV, 217% of their mean size (0.17 eV without RPBE)", "signs": "differ, but only by RPBE's"}, "reaction_energy_eV": {"rev-vdW-DF2": -2.09, "r²SCAN+rVV10": -2.19, "optB88-vdW": -1.94, "RPBE": -2.1, "range": "0.25 eV, 12% of their mean size (0.25 eV without RPBE)", "signs": "agree"}, "rates": {"about": "By transition-state theory, at kT/h over the highest in free energy of the top and the two sides, with no tunnelling, diffusion or count of equivalent paths. Where two fragments meet, a constant is per site, and is to be multiplied by both coverages. The adsorbate's atoms vibrate harmonically on a rigid slab, with imaginary modes and those under 50 cm⁻¹ raised to that, which understates the entropy of what is loosely bound.", "°C": [200, 300, 400], "forward": {"rev-vdW-DF2_zero_point_change_to_the_top_eV": 0.0, "rev-vdW-DF2_prefactor_over_the_top_at_300_°C_per_s": "2.2e+12", "log10_rate_constant_per_s": {"rev-vdW-DF2": [11.0, 11.3, 11.4], "r²SCAN+rVV10": [10.2, 10.6, 10.8], "optB88-vdW": [11.3, 11.5, 11.6], "RPBE": [13.0, 13.1, 13.1], "range": [2.8, 2.5, 2.3], "range_without_RPBE": [1.1, 0.9, 0.8]}}, "backward": {"rev-vdW-DF2_zero_point_change_to_the_top_eV": 0.06, "rev-vdW-DF2_prefactor_over_the_top_at_300_°C_per_s": "8.9e+12", "log10_rate_constant_per_s": {"rev-vdW-DF2": [-11.2, -7.0, -4.1], "r²SCAN+rVV10": [-13.2, -8.7, -5.4], "optB88-vdW": [-9.3, -5.5, -2.7], "RPBE": [-9.4, -5.3, -2.4], "range": [3.9, 3.4, 3.0], "range_without_RPBE": [3.9, 3.2, 2.7]}}, "from_the_gas": {"about": "Of an ideal gas that is trapped at every collision, and then either leaves or takes this step, on 15 sites a nm².", "collisions_per_site_and_s_at_10_Pa": [6900.0, 6300.0, 5800.0], "log10_chance_per_collision": {"rev-vdW-DF2": [-0.2, -0.5, -0.9], "r²SCAN+rVV10": [0.0, 0.0, -0.1], "optB88-vdW": [-0.1, -0.2, -0.5], "RPBE": [-11.9, -10.2, -9.0], "range": [11.9, 10.2, 8.9], "range_without_RPBE": [0.2, 0.5, 0.8]}}}, "in_rev-vdW-DF2": {"apart": {"SiHCl3*": "Cl to 1 Ru (×3)", "SiCl3*": "Cl to 1 Ru (×2); Si to 1 Ru", "H*": "H to 3 Ru"}, "along_the_path": {"before": {"eV_against_the_top_on_the_structures_mesh": -0.01, "parting_Si2–H3_Å": 1.48, "bonded": "Cl to 1 Ru (×2)"}, "top": {"eV_against_the_top_on_the_structures_mesh": 0.0, "parting_Si2–H3_Å": 1.48, "bonded": "Cl to 1 Ru (×2)"}, "after": {"eV_against_the_top_on_the_structures_mesh": -2.08, "parting_Si2–H3_Å": 2.73, "bonded": "Si to 3 Ru; H to 3 Ru; Cl to 1 Ru (×2)"}}, "at_the_top": {"bonds_to_the_slab_Å": {"Cl4–Ru(s)": [2.68], "Cl5–Ru(s)": [2.68]}, "own_bonds_Å": {"Cl1–Si2": 2.04, "Si2–H3": 1.48, "Si2–Cl4": 2.08, "Si2–Cl5": 2.08}, "bader_charge_e": -0.01, "bader_charges_e": {"Cl1": -0.72, "Si2": 2.75, "H3": -0.6, "Cl4": -0.72, "Cl5": -0.72}, "work_function_eV": {"clean": 5.3, "with_it": 4.34}, "d_band_centre_of_the_bonded_atoms_when_clean_eV": -1.46, "largest_move_of_a_slab_atom_Å": 0.04, "wavenumbers_cm-1": "25i 27 33 41 62 83 162 169 224 429 502 566 713 754 2223", "structure_Å": "Cl1 0.00 0.00 5.08; Si2 -1.43 0.83 3.89; H3 -2.50 1.45 4.71; Cl4 -2.27 -0.64 2.69; Cl5 -0.57 2.29 2.69; Ru(s) -2.10 -0.36 0.04; Ru(s) -0.74 2.01 0.04"}}, "notes": ["SiHCl3* is taken as it lands from the gas, with no full bond from its Si to the slab. A form with one may be much lower, and may be the one in which it lands on another face.", "In RPBE the reactant lies above the free molecule at this structure, so that method's rates here mean little.", "In RPBE the top lies below the reactants or the products, so the barrier is only the rise to the higher of those."], "doubts": ["Some of these results are doubtful; see the notes after them."], "notes_on_the_results": {"doubts": ["On PET-MAD the molecule broke as it landed in 51 of 112 tries, so it probably also has a faster way to split than this one."]}, "run_times": ["a search for a fragment's poses with the learned potential PET-MAD (69 atoms): 485 s on 16 vCPUs (Intel Xeon).", "a search for a step's saddles with the learned potential PET-MAD (69 atoms): 2,049 s on 16 vCPUs (AMD EPYC).", "rev-vdW-DF2 search for a saddle and its ends in our DFT code, with the learned potential PET-MAD choosing the steps, 2 runs (69 atoms): 425 to 548 s each on 16 vCPUs (AMD EPYC).", "rev-vdW-DF2 relaxation of a slab in our DFT code (64 atoms): 29 s on 16 vCPUs (AMD EPYC).", "rev-vdW-DF2 single point on a slab in our DFT code, with a search for lower electronic states, 3 runs (64 to 69 atoms): 18 to 434 s each on 16 vCPUs (AMD EPYC, Intel Xeon).", "r²SCAN+rVV10 single point on a slab in our DFT code, with a search for lower electronic states, 2 runs (64 to 69 atoms): 115 to 371 s each on 16 vCPUs (AMD EPYC, Intel Xeon).", "optB88-vdW single point on a slab in our DFT code, with a search for lower electronic states, 2 runs (64 to 69 atoms): 35 to 226 s each on 16 vCPUs (AMD EPYC, Intel Xeon).", "RPBE single point on a slab in our DFT code, with a search for lower electronic states, 2 runs (64 to 69 atoms): 31 to 33 s each on 16 vCPUs (AMD EPYC).", "searches for saddles and their ends with a learned potential, and not DFT (69 atoms): 14 s on one shared H100.", "rev-vdW-DF2 force constants of an adsorbate by finite differences in our DFT code (69 atoms): 417 s on 16 vCPUs (AMD EPYC)."]}